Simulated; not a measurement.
{"formula": "KPdPaSe3", "space_group": "Cmcm", "property": "orbital make-up of the electronic states", "method": {"name": "r²SCAN+rVV10, with Löwdin's projections of the states", "program": "our DFT code", "known_error": "In our tests on 61 crystals, our DFT code and VASP agreed within 0.05 eV on a centre and 1 point on a share nine times in ten, but another choice of orbitals often changes a share by 10 to 60% of itself, and typically moves a centre by 0.1 eV, or by 0.3 for an early metal's d and 0.7 for a metal's p."}, "notes": ["Our DFT code projects the states on free atoms' orbitals, made orthogonal by Löwdin's method, and our own script averages over energy, so counts and shares are approximate.", "A shell's centre is the mean energy of the middle 80% of its filled states, over all its element's atoms, and its marks are the means around their 10% and 90% points. Its count includes its share of the bonds, so a formally empty shell has one too.", "Energies are from the valence-band top, and states are counted down to −12 eV, or −17 for K 3p, Pa 6d and Se 4p. A shell may have gaps between its marks, so its centre is a mean and needn't be a level. Weight in a distant band can pull a mark far out, and the centre too.", "In reality the 5f states of Pa are much changed by spin–orbit coupling and by correlation, which are left out, so their figures are only a rough guide.", "The shares of the highest filled and the lowest empty state are means over any states that are degenerate with them. Those within 0.3 eV can differ, since a flatter band nearby can outweigh that state.", "The rest of the states lies in shells that aren't named, such as most elements' outer s, or in no orbital, as between the atoms. Most metals' empty p shells aren't projected on, so their neighbours' counts and shares take in part of that weight.", "The d shell of Pa is wide enough to take in part of the neighbours' states, so its weight in the filled states can be too high.", "These states are calculated without spin–orbit coupling, which would split Se 4p.", "The remaining notes are on the crystal's structure and ground state.", "Few compounds of Pa have been made, so a missing competing phase is likelier than usual.", "With spin–orbit coupling a gap in r²SCAN+rVV10 is usually too narrow, so it needn't be nearer the real one than the gap without."], "caution": "The crystal's structure or ground state is in some doubt; see the notes after the results.", "values": {"filled_shells": {"K 3p": {"electrons_per_atom": 6.0, "centre_eV": -14.22, "lower_mark_eV": -14.4, "upper_mark_eV": -13.9}, "Pd 4d": {"electrons_per_atom": 9.2, "centre_eV": -2.44, "lower_mark_eV": -4.3, "upper_mark_eV": -0.7}, "Pa 6d": {"electrons_per_atom": 2.8, "centre_eV": null, "lower_mark_eV": null, "upper_mark_eV": -1.3}, "Pa 5f": {"electrons_per_atom": 1.7, "centre_eV": -1.57, "lower_mark_eV": -3.7, "upper_mark_eV": -0.5}, "Se 4p": {"electrons_per_atom": 4.4, "centre_eV": -3.18, "lower_mark_eV": -4.7, "upper_mark_eV": -1.1}}, "shares_within_0.3_eV_of_the_valence_band_top_percent": {"Pd 4d": 43, "Se 4p": 31, "Pa 5f": 18, "Pa 6d": 6, "the rest": 2}, "shares_within_0.3_eV_of_the_conduction_band_bottom_percent": {"Pa 5f": 92, "Pa 6d": 3, "Se 4p": 2, "Pd 4d": 2, "the rest": 1}, "shares_of_the_highest_filled_state_percent": {"Pd 4d": 38, "Pa 5f": 33, "Se 4p": 28, "the rest": 1}, "shares_of_the_lowest_empty_state_percent": {"Pa 5f": 97, "Se 4p": 1, "Pd 4d": 1, "the rest": 1}}, "structure": {"cell": {"a": 4.096, "b": 14.359, "c": 10.42}, "sites": [["K", "4c", 0, 0.25, 0.25], ["Pd", "4c", 0, 0.5336, 0.25], ["Pa", "4a", 0, 0, 0], ["Se", "4c", 0, 0.9275, 0.25], ["Se", "8f", 0, 0.3685, 0.5481]], "relaxed_in": "r²SCAN+rVV10", "starting_structure": "a calculated one from the Alexandria database"}, "ground_state": {"method": "r²SCAN+rVV10", "program": "our DFT code", "energy_above_hull_meV_per_atom": 0, "magnetic_order": "none"}, "notes_on_the_results": {"notes": ["Part of Pa 6d lies far down, among the s bands, which pull its lower mark down to −12.9 eV, and can pull its centre too, which comes out at −4.39 eV, so neither is given as a value.", "The highest energy at which K 3p holds most of the states is −14.11 eV, and the next band begins 0.15 eV above that.", "The remaining notes are on the crystal's structure and ground state.", "At its size, the gap in r²SCAN+rVV10 is typically 20 to 40% too narrow, by our tests, and can be under half the real one."]}, "run_times": {"this_property": ["Our DFT code, r²SCAN+rVV10 single point with density of states (12 atoms, 192 k-points, 1,176-point k-mesh for the density of states): 97 s on 16 vCPUs (Intel Xeon)."]}}